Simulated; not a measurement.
{"formula": "Zr5Rh2In4", "space_group": "Pbam", "property": "electric field gradients and quadrupole couplings", "method": {"name": "r²SCAN", "program": "dft", "known_error": "In our tests on 74 crystals, 83 quadrupole couplings of various elements lay typically 10% from the measured ones, and within 25% four times in five, though small ones can be far off."}, "notes": ["The gradients are for atoms at rest. Vzz is the tensor's principal value of largest size. A coupling is the size of eQVzz/h, for the isotope's tabulated quadrupole moment Q (Stone, IAEA, INDC(NDS)-0833, 2021). A site's number counts its element's sites in the structure's order.", "Spin–orbit coupling is left out, which can move the gradients at and beside In. In our tests it moved some heavy elements' by next to nothing, and Bi's in Bi₂Se₃ by over half."], "caution": "Some of these results are doubtful; see the notes after them.", "structure": {"cell": {"a": 7.601, "b": 17.472, "c": 3.406}, "sites": [["Zr", "2a", 0, 0, 0], ["Zr", "4g", 0.1387, 0.4193, 0], ["Zr", "4g", 0.2385, 0.7219, 0], ["Rh", "4h", 0.0533, 0.3069, 0.5], ["In", "4h", 0.0596, 0.8501, 0.5], ["In", "4h", 0.1984, 0.5675, 0.5]], "relaxed_in": "r²SCAN", "starting_structure": "a measured one from the Crystallography Open Database"}, "values": {"sites": {"Zr1": {"Vzz_1e21_V_per_m2": 5.94, "asymmetry": 0.22, "isotope": "91Zr", "quadrupole_coupling_size_MHz": 25.3, "highest_NQR_line_MHz": 7.51}, "Zr2": {"Vzz_1e21_V_per_m2": -3.31, "asymmetry": 0.16, "isotope": "91Zr", "quadrupole_coupling_size_MHz": 14.1, "highest_NQR_line_MHz": 4.2}, "Zr3": {"Vzz_1e21_V_per_m2": 10.0, "asymmetry": 0.12, "isotope": "91Zr", "quadrupole_coupling_size_MHz": 42.8, "highest_NQR_line_MHz": 12.8}, "Rh": {"Vzz_1e21_V_per_m2": 11.5, "asymmetry": 0.32}, "In1": {"Vzz_1e21_V_per_m2": -10.4, "asymmetry": 0.69, "Vzz_axis": "towards a neighbouring Rh", "isotope": "115In", "quadrupole_coupling_size_MHz": 194, "highest_NQR_line_MHz": 31.1}, "In2": {"Vzz_1e21_V_per_m2": -10.8, "asymmetry": 0.17, "Vzz_axis": "towards a neighbouring Rh", "isotope": "115In", "quadrupole_coupling_size_MHz": 202, "highest_NQR_line_MHz": 33.6}}}, "ground_state": {"method": "r²SCAN", "program": "dft", "energy_above_hull_meV_per_atom": 0, "magnetic_order": "none"}, "notes_on_the_results": {"notes": ["By Löwdin's projections, In1's p orbital along the axis of Vzz holds 0.93 electrons, and the two across it 0.77 each on average; In2's p orbital along the axis of Vzz holds 0.92 electrons, and the two across it 0.77 each on average. These counts move charge from anions to cations, so they compare only between sites with like neighbours, and to about 0.03 electron. In our tests an imbalance of under 0.2 electron followed the gradient poorly.", "At Zr1, Zr2, Zr3 and Rh, a coarser mesh of k-points may change the gradient by up to a quarter, or by 0.04 × 10²¹ V/m² where it is small."]}, "run_times": {"this_property": ["r²SCAN single point with electric field gradients, 2 runs (22 atoms): 24 s (200 k-points) and 29 s (420 k-points) on 16 vCPUs (AMD EPYC).", "r²SCAN single point (22 atoms, 200 k-points): 38 s on 16 vCPUs (AMD EPYC).", "Together these used 24 vCPU-minutes."]}}